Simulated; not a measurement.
{"series": "Loss of OH from In(OH)Z2 as a radical, in the gas", "what_changes": "the ligand Z, which stays", "about": "These values are gathered from the members' own records, and the series may have further members that aren't given here. A pair of members is compared in the methods that have both. The methods disagree on it if two put it in opposite orders, each by more than any stated margin, and it's otherwise too close to tell if one is within that margin. Signs are counted likewise. A percentage is null where the mean size is within the margin. Agreement between methods doesn't show that they're right.", "quantities": [{"quantity": "the reaction's enthalpy at 298 K, in kJ/mol", "methods_and_checks": ["Single points, in Gaussian bases, on PBE0-D3(BJ) structures, with shared vibrational and spin–orbit terms. CCSD(T) is in a triple-zeta basis, with MP2's correction to quadruple zeta. A member may never have been made. The check that follows covers only the members that are marked as within it. On 36 measured main-group bond enthalpies (nearly all to H, halogens or alkyls, and none of them to Ga or In), ωB97M-V is off by a mean of 10 kJ/mol (3.1%), and passes the marks that were set beforehand."], "members": [{"member": "InH2(OH) (Z = H)", "ωB97M-V": 387.4, "PBE0-D3(BJ)": 373.2, "r²SCAN-D4": 375.6, "ωB97M(2)": 393.1, "CCSD(T)": 389.2}, {"member": "InMe2(OH) (Z = Me)", "ωB97M-V": 391.2, "PBE0-D3(BJ)": 376.0, "r²SCAN-D4": 377.4, "ωB97M(2)": 396.4, "CCSD(T)": 392.8}, {"member": "InF2(OH) (Z = F)", "ωB97M-V": 334.4, "PBE0-D3(BJ)": 319.4, "r²SCAN-D4": 319.2, "ωB97M(2)": 338.6, "CCSD(T)": 338.2}, {"member": "InCl2(OH) (Z = Cl)", "ωB97M-V": 342.8, "PBE0-D3(BJ)": 326.4, "r²SCAN-D4": 328.0, "ωB97M(2)": 348.8, "CCSD(T)": 344.1}, {"member": "In(NMe2)2(OH) (Z = NMe2, dimethylamido)", "note": "The DFT code warned of In(NMe2)2 in CCSD(T) (large singles), so that method's value is less sure.", "ωB97M-V": 362.4, "PBE0-D3(BJ)": 337.0, "r²SCAN-D4": 323.6, "ωB97M(2)": 365.8, "CCSD(T)": 359.5}, {"member": "In(OH)3 (Z = OH, hydroxo)", "ωB97M-V": 345.8, "PBE0-D3(BJ)": 329.1, "r²SCAN-D4": 326.3, "ωB97M(2)": 350.6, "CCSD(T)": 349.4}], "agreement": {"margin": 4.0, "all methods": {"on_each_member's_sign": {"agree": 6, "disagree": 0}, "on_each_pair's_order": {"agree": 11, "disagree": 1, "too_close_to_tell": 3}}, "PBE0-D3(BJ) against ωB97M-V": {"on_each_member's_sign": {"agree": 6, "disagree": 0}, "on_each_pair's_order": {"agree": 13, "disagree": 0, "too_close_to_tell": 2}, "mean_difference": -17.1, "mean_absolute_difference_as_percent_of_the_mean_size": 4.8, "mean_absolute_difference_in_changes_between_members_as_percent_of_their_mean_size": 14.3}, "r²SCAN-D4 against ωB97M-V": {"on_each_member's_sign": {"agree": 6, "disagree": 0}, "on_each_pair's_order": {"agree": 11, "disagree": 1, "too_close_to_tell": 3}, "mean_difference": -19.0, "mean_absolute_difference_as_percent_of_the_mean_size": 5.3, "mean_absolute_difference_in_changes_between_members_as_percent_of_their_mean_size": 35.1}, "ωB97M(2) against ωB97M-V": {"on_each_member's_sign": {"agree": 6, "disagree": 0}, "on_each_pair's_order": {"agree": 13, "disagree": 0, "too_close_to_tell": 2}, "mean_difference": 4.88, "mean_absolute_difference_as_percent_of_the_mean_size": 1.4, "mean_absolute_difference_in_changes_between_members_as_percent_of_their_mean_size": 4.1}, "CCSD(T) against ωB97M-V": {"on_each_member's_sign": {"agree": 6, "disagree": 0}, "on_each_pair's_order": {"agree": 13, "disagree": 0, "too_close_to_tell": 2}, "mean_difference": 1.53, "mean_absolute_difference_as_percent_of_the_mean_size": 0.7, "mean_absolute_difference_in_changes_between_members_as_percent_of_their_mean_size": 9.3}}}, {"quantity": "the length of the bond that breaks, in Å", "methods_and_checks": ["Relaxed in PBE0-D3(BJ), in the DFT code. On 33 measured gas-phase bond lengths, PBE0-D3(BJ) is off by a mean of 0.009 Å (0.5%), and passes the marks that were set beforehand."], "members": [{"member": "InH2(OH) (Z = H)", "PBE0-D3(BJ)": 1.994}, {"member": "InMe2(OH) (Z = Me)", "PBE0-D3(BJ)": 2.01}, {"member": "InF2(OH) (Z = F)", "PBE0-D3(BJ)": 1.956}, {"member": "InCl2(OH) (Z = Cl)", "PBE0-D3(BJ)": 1.962}, {"member": "In(NMe2)2(OH) (Z = NMe2, dimethylamido)", "PBE0-D3(BJ)": 1.994}, {"member": "In(OH)3 (Z = OH, hydroxo)", "PBE0-D3(BJ)": 1.974}]}]}